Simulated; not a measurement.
{"formula": "NiSi3", "space_group": "P2_1/m", "property": "relaxed structure and formation energy", "method": {"name": "r²SCAN", "program": "dft", "known_error": "On alloys and other crystals with few anions or none in our tests, it missed measured formation enthalpies by 0.05 eV per atom and volumes by 1.5% on average. Its competing phases and elements may have used one too. Put on one zero, their energies agreed within 0.13 meV per atom in nine of ten, but about one magnetic run in fifty ended in another state."}, "notes": ["A learned potential took the relaxation's first steps, and DFT finished it. No distortion of lower symmetry was looked for, except any that an order of spins or orbitals brings, so the crystal may be unstable against one.", "The hull is built from a list of measured and predicted phases of these elements, in the same method. Most of those were relaxed by a learned potential and then loosely by DFT, which in a few left the potential's cell as it was.", "In our tests the cohesive energies of 22 transition metals missed by 0.4 eV per atom on average, and a compound carries its elements' errors in proportion.", "The states at the Fermi level are averaged over about 0.1 eV.", "A label such as Si1 counts that element's sites, in the structure's order.", "The formation energy is relative to ferromagnetic fcc Ni and diamond Si.", "Our list of phases has no other structure of this formula, so none was compared."], "values": {"formation_energy_eV_per_atom": -0.136, "energy_above_hull_meV_per_atom": 127, "cohesive_energy_eV_per_atom": 4.8, "band_gap_eV": 0.0, "states_at_fermi_level_per_eV_per_atom": 0.28, "unenhanced_sommerfeld_coefficient_mJ_per_K2_per_mol_of_atoms": 0.66, "density_g_per_cm3": 4.24, "volume_Å3_per_atom": 13.98, "magnetic_order": "none", "dimensions_of_bonding": 3, "is_polar": false, "nearest_neighbours_Å": {"Ni–Si": 2.28}, "neighbours": {"Ni": "8 Si at 2.28 to 2.37 Å [cube]", "Si1": "2 Ni at 2.32 Å and 4 Si (1 at 2.38, 2 at 2.53 and 1 at 2.73 Å)", "Si2": "4 Ni (3 at 2.34 and 1 at 2.37 Å) and 6 Si (4 at 2.68, 1 at 2.71 and 1 at 2.73 Å)", "Si3": "2 Ni at 2.28 and 2.36 Å and 4 Si (1 at 2.38, 2 at 2.53 and 1 at 2.71 Å)"}, "shortest_distances_of_other_pairs_Å": {"Ni–Ni": 3.77}, "lowest_mixture_of_other_formulas": [{"formula": "NiSi2", "space_group": "Fm-3m", "share_of_atoms": 0.75, "formation_energy_eV_per_atom": -0.351, "structure_is_from": "the Materials Project"}, {"formula": "Si", "share_of_atoms": 0.25}], "energy_above_that_mixture_meV_per_atom": 127}, "structure": {"cell": {"a": 3.809, "b": 3.772, "c": 7.785, "beta": 90.14}, "sites": [["Ni", "2e", 0.2475, 0.25, 0.1777], ["Si", "2e", 0.6822, 0.25, 0.6514], ["Si", "2e", 0.7508, 0.25, 0.0001], ["Si", "2e", 0.761, 0.25, 0.3486]], "relaxed_in": "r²SCAN", "before_relaxation": {"source": "a calculated one from the Alexandria database", "space_group": "P2_1/m", "cell": {"a": 3.835, "b": 3.781, "c": 7.897, "beta": 90.23}, "sites": [["Ni", "2e", 0.2487, 0.25, 0.1788], ["Si", "2e", 0.685, 0.25, 0.6493], ["Si", "2e", 0.7506, 0.25, 0.0008], ["Si", "2e", 0.7632, 0.25, 0.3495]]}}, "notes_on_the_results": {"notes": ["No lower state came from starting with parallel spins.", "Its electrons could fill whole bands, but these overlap the next by at least 1.38 eV."]}, "run_times": {"relaxation_and_ground_state": ["The learned potential PET-OMat, first guess at the structure, which DFT may not use (8 atoms): 10 s on 4 vCPUs (AMD EPYC).", "r²SCAN single point, 4 runs (8 atoms): from 10 s (288 k-points, light settings) to 15 s (288 k-points, spin-polarised, light settings) on 4 vCPUs (AMD EPYC), summing to 51 s.", "r²SCAN single point (8 atoms, 800 k-points): 9 s on 16 vCPUs (AMD EPYC).", "r²SCAN relaxation, 2 runs (8 atoms, 5 steps): 9 s (360 k-points) and 15 s (800 k-points) on 16 vCPUs (AMD EPYC).", "r²SCAN single point with band energies (8 atoms, 384 k-points, bands at 482 k-points): 9 s on 16 vCPUs (AMD EPYC).", "Together these used 15 vCPU-minutes."]}}